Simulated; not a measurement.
{"formula": "CsCeHgTe3", "space_group": "Cmcm", "property": "electric field gradients and quadrupole couplings", "method": {"name": "r²SCAN+rVV10", "program": "dft", "known_error": "These runs use the DFT code's usual PAW data, as the ground state did."}, "notes": ["The gradients are for atoms at rest. Vzz is the tensor's principal value of largest size. A coupling is the size of eQVzz/h, for the isotope's tabulated quadrupole moment Q (Stone, IAEA, INDC(NDS)-0833, 2021). A site's number counts its element's sites in the structure's order.", "Spin–orbit coupling is left out, which can move the gradients at and beside Ce, Hg and Te. In our tests it moved some heavy elements' by next to nothing, and Bi's in Bi₂Se₃ by over half.", "We haven't compared a gradient at Hg with measurement, so the known error doesn't cover it.", "The gradients are those of the magnetic state, whose order, uneven filling of the orbitals or slight distortion can give a site a gradient or an asymmetry that the structure's symmetry forbids. Where it makes a site's atoms differ, the largest is given. An NQR line leaves out the hyperfine field of that order, which would split it.", "The remaining notes are on the crystal's structure and ground state.", "r²SCAN leaves the 4f electron of trivalent Ce at the Fermi level, which can make an insulator a metal. A partly filled 4f shell has several states in r²SCAN, and a calculation can end in one that is up to 0.1 eV per atom above the lowest.", "r²SCAN+rVV10 can choose the wrong magnetic order, or give one to a crystal that really has none."], "caution": "The crystal's structure or ground state is in some doubt; see the notes after the results.", "structure": {"cell": {"a": 4.612, "b": 16.615, "c": 12.019}, "sites": [["Cs", "4c", 0, 0.2516, 0.25], ["Ce", "4a", 0, 0, 0], ["Hg", "4c", 0, 0.543, 0.25], ["Te", "4c", 0, 0.9343, 0.25], ["Te", "8f", 0, 0.3702, 0.5502]], "relaxed_in": "r²SCAN+rVV10", "starting_structure": "a calculated one from the Open Quantum Materials Database"}, "values": {"sites": {"Cs": {"Vzz_1e21_V_per_m2": 1.87, "asymmetry": 0.37, "isotope": "133Cs", "quadrupole_coupling_size_MHz": 0.155, "highest_NQR_line_MHz": 0.033}, "Ce": {"Vzz_1e21_V_per_m2": null}, "Hg": {"Vzz_1e21_V_per_m2": -14.4, "asymmetry": 0.35, "Vzz_axis": "along c", "isotope": "201Hg", "quadrupole_coupling_size_MHz": 134, "highest_NQR_line_MHz": 68.6}, "Te1": {"Vzz_1e21_V_per_m2": -24.3, "asymmetry": 0.8}, "Te2": {"Vzz_1e21_V_per_m2": 39.4, "asymmetry": 0.01}}}, "ground_state": {"method": "r²SCAN+rVV10", "program": "dft", "energy_above_hull_meV_per_atom": 0, "magnetic_order": "antiferromagnetic"}, "notes_on_the_results": {"notes": ["In 10²¹ V/m², Vzz comes out as +4.05 (asymmetry 0.11) at Ce. That isn't given as a value, since the f shell may be partly filled, and this calculation can't be relied on for which of its orbitals are filled.", "The remaining notes are on the crystal's structure and ground state.", "Beside the open 4f shell of trivalent Ce, the gap in r²SCAN+rVV10 usually opens at the 4f levels, and one of this size was typically a third of HSE06's in our tests."]}, "run_times": {"this_property": ["r²SCAN+rVV10 single point with electric field gradients (24 atoms, 48 k-points, spin-polarised): 1.7 min on 16 vCPUs (Intel Xeon)."]}}